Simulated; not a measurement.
{"formula": "Tl2InNpI6", "space_group": "R3", "property": "magnetic ground state among collinear orders", "method": {"name": "r²SCAN+rVV10", "program": "dft", "known_error": "On compounds of Ce, Yb and the actinides in our tests, it told rightly whether a magnet has a net moment or is an antiferromagnet in 29 of 41, and gave moments to 30 of 43 that have no magnetic order."}, "notes": ["The moments are spins alone, and a site's is that within a sphere whose radius is about 0.4 of its atom's shortest bond.", "The values with spin–orbit coupling rest on a further run, with no atom moved and the spins started along c. All the others leave it out. A small change in an actinide's spin doesn't show that the coupling matters little.", "A partly filled 5f shell has several states in r²SCAN, and a calculation can end in one that is up to 0.1 eV per atom above the lowest, with another gap and another ranking of the magnetic orders.", "The moments on neptunium are the spins alone, without the orbital moment, which opposes the spin and is usually as large or larger. The real moments on neptunium, and their order, may be quite different, or they may vanish.", "r²SCAN puts the filled 5f levels of neptunium too high and the empty ones too low, so the real gap may be much wider than r²SCAN's, as it was by 1.5 to 2 eV in our tests of three dioxides."], "caution": "Some of these results are doubtful; see the notes after them.", "structure": {"cell": {"a": 8.593, "c": 21.483}, "sites": [["Tl", "3a", 0, 0, 0], ["Tl", "3a", 0, 0, 0.4805], ["In", "3a", 0, 0, 0.1992], ["Np", "3a", 0, 0, 0.6875], ["I", "9b", 0.0127, 0.3947, 0.4352], ["I", "9b", 0.0492, 0.6702, 0.2639]], "relaxed_in": "r²SCAN+rVV10", "starting_structure": "a calculated one from the Alexandria database"}, "values": {"magnetic_order": "ferromagnetic", "kind_of_order_is_decided_in_this_method": false, "net_moment_μB_per_formula_unit": 4.0, "magnetisation_T": 0.1, "site_moments_μB": {"Np": 3.85}, "with_spin_orbit": {"sizes_of_spin_moments_μB": {"Np": 3.71}, "net_spin_moment_μB_per_formula_unit": 3.88}, "without_it_on_the_same_k_points": {"sizes_of_spin_moments_μB": {"Np": 3.85}, "net_spin_moment_μB_per_formula_unit": 4.0}, "list_of_orders": null}, "ground_state": {"method": "r²SCAN+rVV10", "program": "dft", "energy_above_hull_meV_per_atom": null}, "notes_on_the_results": {"notes": ["The magnetic order is undecided, since the lowest states are too close to rank with confidence. One of them has opposed spins and no net moment, and the values are for another.", "This is the lowest state found from four collinear starts. With the full k-points, and relaxed only where that promised a gain, the best other state lies 0.2 meV per Np higher.", "The rougher runs and the final ones disagree, so the differences from parallel spins in the rougher runs aren't couplings of the spins, and the order is in doubt.", "Two rougher runs on one structure, from the same starting spins, ended 60 meV per atom apart, probably in different states of the electrons, so the differences between the crystal's magnetic orders are in doubt."]}}